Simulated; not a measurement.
{"formula": "Rb2GaNp3O12", "space_group": "C2/m", "property": "magnetic ground state among collinear orders", "method": {"name": "r²SCAN+U (U = 1 eV on Np)", "program": "dft", "known_error": "Our tests don't give its error for the magnetic order of a compound of Np or Pu, and it can choose the wrong order, or give one to a crystal that really has none."}, "notes": ["The moments are spins alone, and a site's is that within a sphere whose radius is about 0.4 of its atom's shortest bond.", "A label such as Np2 counts that element's sites, in the structure's order.", "The values with spin–orbit coupling rest on a further run, with no atom moved and the spins started along c. All the others leave it out. A small change in an actinide's spin doesn't show that the coupling matters little.", "The moments on neptunium are the spins alone, without the orbital moment, which opposes the spin and is usually as large or larger. The real moments on neptunium, and their order, may be quite different, or they may vanish.", "With spin–orbit coupling a gap in r²SCAN+U is usually too narrow, so it needn't be nearer the real one than the gap without.", "With a U, an order of the f orbitals can distort a crystal far more than it really does."], "caution": "Some of these results are doubtful; see the notes after them.", "values": {"magnetic_order": "antiferromagnetic", "kind_of_order_is_decided_in_this_method": true, "net_moment_μB_per_formula_unit": 0.0, "site_moments_μB": {"Np2": [0.96, -0.96], "O3": [0.04, -0.04]}, "with_spin_orbit": {"sizes_of_spin_moments_μB": {"Np": {"from": 0.0, "to": 0.89}}}, "without_it_on_the_same_k_points": {"sizes_of_spin_moments_μB": {"Np": {"from": 0.0, "to": 0.96}}}, "list_of_orders": [{"order": "the ground state's order (spins opposed in all of the Np2–Np2 pairs at 3.89 Å, all at 6.20 Å and all at 6.82 Å)", "energy_meV_per_magnetic_atom": -5.8}, {"order": "spins opposed in all of the Np2–Np2 pairs at 3.89 Å, all at 6.20 Å and none at 6.82 Å", "energy_meV_per_magnetic_atom": -5.7}, {"order": "spins opposed in all of the Np2–Np2 pairs at 3.89 Å, none at 6.20 Å and all at 6.82 Å", "energy_meV_per_magnetic_atom": -5.0}, {"order": "spins opposed in all of the Np2–Np2 pairs at 3.89 Å, none at 6.20 Å and none at 6.82 Å", "energy_meV_per_magnetic_atom": -4.9}, {"order": "parallel spins", "energy_meV_per_magnetic_atom": 0}]}, "structure": {"cell": {"a": 12.401, "b": 7.786, "c": 7.389, "beta": 120.56}, "sites": [["Rb", "4i", 0.3794, 0, 0.6452], ["Ga", "2a", 0, 0, 0], ["Np", "2c", 0, 0, 0.5], ["Np", "4e", 0.25, 0.25, 0], ["O", "4i", 0.0571, 0, 0.3035], ["O", "4i", 0.3255, 0, 0.0636], ["O", "8j", 0.1226, 0.1816, 0.0591], ["O", "8j", 0.1274, 0.1888, 0.6706]], "relaxed_in": "r²SCAN+U (U = 1 eV on Np)", "starting_structure": "a calculated one from the Alexandria database"}, "ground_state": {"method": "r²SCAN+U", "program": "dft", "energy_above_hull_meV_per_atom": 60}, "notes_on_the_results": {"notes": ["By their coarse meshes of k-points, the list's energies can be several meV off.", "The crystal's relaxation began in space group R-3m with 18 atoms in the primitive cell, and didn't keep that symmetry.", "Spins are opposed in all of the Np2–Np2 pairs at 3.89 Å. The spins form alternating (110) layers, 3.1 Å apart.", "This is the lowest state found from nine collinear starts. The list's distances and energies, per magnetic atom, are from rougher runs with fewer k-points, on the structure relaxed from parallel spins. With the full k-points, and relaxed only where that promised a gain, this state lies 5.8 meV per magnetic atom below parallel spins. Relaxing this order promised next to no gain, so its structure is the one to which the parallel start relaxed. The list leaves out further states, from −0.8 up. The atoms that count as magnetic here are 2/3 of the Np.", "The electrons with a U may settle in several states, and this is the lowest that a search found in this cell. The orbitals with a U have less symmetry than the starting structure, and the atoms were free to follow. A run that starts from free atoms' orbitals, with high parallel spins, ends instead in a metal. That lies 17 meV per atom above the lowest state that a search of the orbitals finds, with both on a starting guess that a learned potential had relaxed and DFT hadn't."]}}